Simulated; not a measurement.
{"formula": "CuHgPtO4", "space_group": "Imma", "property": "relaxed structure and formation energy", "method": {"name": "r²SCAN+U (U = 3 eV on Cu)", "program": "our DFT code", "known_error": "On oxides, oxysalts and halides of mono- and divalent Cu in our tests, each left out of the fit of its elements' energies, it missed measured formation enthalpies by 0.02 eV per atom on average. Its competing phases and elements may have used any of our builds. Put on one zero, their energies agreed within 0.13 meV per atom in nine of ten, but about one magnetic run in fifty ended in another state."}, "notes": ["A learned potential took the relaxation's first steps, and DFT finished it. No distortion of lower symmetry was looked for, except any that an order of spins or orbitals brings, so the crystal may be unstable against one.", "The values with spin–orbit coupling rest on a further run, with no atom moved and the spins started along c. All the others leave it out. In our tests on six compounds, our DFT code and VASP differed by 0.01 eV per atom on average in the coupling's effect on the formation energy.", "The hull is built from a list of measured and predicted phases of these elements, in the same method. Most of those were relaxed by a learned potential and then loosely by DFT, which in a few left the potential's cell as it was.", "The energies of the metals with a U, and of O₂, F₂ and Cl₂, each have a shift that is fitted to measured formation enthalpies.", "A label such as O1 counts that element's sites, in the structure's order.", "Our list of phases has no other structure of this formula, so none was compared.", "Its gap is called direct or indirect in the zone of the magnetic cell, which is twice as large as the crystal's primitive cell and folds its bands.", "In our tests on ten oxides and oxychlorides of divalent Cu, the gap in r²SCAN with a U missed measured ones by 0.4 eV on average, and was from 1.0 too narrow to 0.4 too wide.", "r²SCAN+U can choose the wrong magnetic order, or give one to a crystal that really has none.", "Where Cu is beyond divalent, the gap and the moments can be false: r²SCAN with a U gave both to LaCuO₃, whose films are paramagnetic metals (Wang et al., arXiv:2504.07369, 2025)."], "caution": "Some of these results are doubtful; see the notes after them.", "values": {"formation_energy_eV_per_atom": -0.692, "energy_above_hull_meV_per_atom": 0, "band_gap_eV": 0.83, "gap_is_direct": false, "least_direct_gap_eV": 1.05, "density_g_per_cm3": 9.92, "volume_Å3_per_atom": 12.51, "magnetic_order": "antiferromagnetic", "kind_of_order_is_decided_in_this_method": true, "net_moment_μB_per_formula_unit": 0.0, "formation_energy_with_spin_orbit_eV_per_atom": -0.705, "band_gap_with_spin_orbit_eV": 0.77, "dimensions_of_bonding": 3, "is_polar": false, "nearest_neighbours_Å": {"Cu–O": 1.98, "Pt–O": 2.02, "Hg–O": 2.23}, "neighbours": {"Cu": "6 O (4 at 1.98 and 2 at 2.46 Å)", "Hg": "4 O (2 at 2.23 and 2 at 2.25 Å) [HgO₄ tetrahedron, angles 90 to 114°]", "Pt": "6 O at 2.02 Å [PtO₆ octahedron, angles 79 to 101°]", "O1": "2 Cu at 1.98 Å, 1 Pt at 2.02 Å and 1 Hg at 2.23 Å", "O2": "2 Pt at 2.02 Å (101° apart), 1 Hg at 2.25 Å and 1 Cu at 2.46 Å"}, "shortest_distances_of_other_pairs_Å": {"Cu–Cu": 2.87, "Pt–Pt": 3.13, "Cu–Pt": 3.23, "Hg–Hg": 3.31, "Cu–Hg": 3.54, "Hg–Pt": 3.62}, "lowest_mixture_of_other_formulas": [{"formula": "Hg2Pt3O8", "space_group": "R-3m", "share_of_atoms": 0.619, "formation_energy_eV_per_atom": -0.662, "structure_is_by_analogy": true}, {"formula": "CuO", "space_group": "C2/c", "share_of_atoms": 0.286, "formation_energy_eV_per_atom": -0.813, "structure_is_from": "the Materials Project"}, {"formula": "HgO", "space_group": "Pnma", "share_of_atoms": 0.095, "formation_energy_eV_per_atom": -0.477, "structure_is_from": "the Materials Project"}], "energy_above_that_mixture_meV_per_atom": -5}, "structure": {"cell": {"a": 5.737, "b": 6.261, "c": 9.755}, "sites": [["Cu", "4c", 0.25, 0.25, 0.25], ["Hg", "4e", 0, 0.25, 0.6655], ["Pt", "4a", 0, 0, 0], ["O", "8h", 0, 0.0431, 0.2048], ["O", "8i", 0.2235, 0.25, 0.9979]], "relaxed_in": "r²SCAN+U (U = 3 eV on Cu)", "before_relaxation": {"source": "a calculated one from the Alexandria database", "space_group": "Imma", "cell": {"a": 5.802, "b": 6.36, "c": 9.953}, "sites": [["Cu", "4c", 0.25, 0.25, 0.25], ["Hg", "4e", 0, 0.25, 0.6677], ["Pt", "4a", 0, 0, 0], ["O", "8h", 0, 0.0478, 0.203], ["O", "8i", 0.2231, 0.25, 0.9962]]}}, "notes_on_the_results": {"notes": ["Through its 6 O, Cu shares edges with 2 Cu and 4 Pt, and corners with 6 Hg. Through its 4 O, Hg shares corners with 6 Cu and 6 Pt. Through its 6 O, Pt shares edges with 4 Cu and 2 Pt, and corners with 6 Hg.", "The formation energy is relative to Cu's fitted energy, solid Hg, fcc Pt and O₂'s fitted energy.", "Occupations of the d shells' natural orbitals, out of 1 for each spin, with U = 3 eV on Cu: Cu, majority 1.00 × 2, 0.99 × 3 and minority 1.00 × 2, 0.99, 0.98, 0.37.", "The electrons with a U may settle in several states, and this is the lowest that a search found in this cell."]}, "run_times": {"relaxation_and_ground_state": ["The learned potential PET-MAD, first guess at the structure, which DFT may not use (14 atoms): 14 s on 4 vCPUs (AMD EPYC).", "Our DFT code, r²SCAN+U single point, 12 runs: from 4 s (14 atoms, 72 k-points, light settings) to 40 s (28 atoms, 36 k-points, spin-polarised, light settings) on 4 vCPUs, summing to 2.9 min.", "Our DFT code, r²SCAN+U single point, 8 runs (spin-polarised): from 10 s (28 atoms, 48 k-points, light settings) to 77 s (28 atoms, 128 k-points) on 16 vCPUs, summing to 3.7 min.", "Our DFT code, r²SCAN+U search for the lowest filling of the orbitals, 2 runs (spin-polarised, light settings): 9 s (14 atoms, 16 k-points) and 53 s (28 atoms, 8 k-points) on 4 vCPUs.", "Our DFT code, r²SCAN+U relaxation (14 atoms, 5×5×5 k-mesh, spin-polarised, 7 steps): 19 s on 16 vCPUs (Intel Xeon).", "Our DFT code, r²SCAN+U single point with band energies, 4 runs (28 atoms, spin-polarised): from 26 s (36 k-points, bands at 12 k-points) to 2.2 min (128 k-points, bands at 117 k-points) on 16 vCPUs (Intel Xeon), summing to 4.8 min.", "Our DFT code, r²SCAN+U+SOC single point with band energies (28 atoms, 36 k-points, bands at 12 k-points): 64 s on 16 vCPUs (Intel Xeon).", "Together these used 2.9 vCPU-hours."]}}